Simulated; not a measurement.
{"fragment": "SiI2OC(CH3)(CHC(CH3)(O))", "formula": "SiC5H7O2I2", "face": "NiSi₂(111)", "about": "Part of a network of reactions for the thermal atomic layer deposition of NiSi2 on itself. The slab was cut from the crystal at rev-vdW-DF2's lattice (a = 5.437 Å), and is 10.9 Å thick, with its lowest 50% of atoms held and Si outermost. In rev-vdW-DF2 it had the lowest surface energy of 18 endings of 9 low-index faces that aren't polar, each in its smallest cell, at chemical potentials midway between those of the film's equilibria with its two neighbouring solids. In rev-vdW-DF2's tests of this slab with Cl, CO and an adatom, a finer k-mesh than the energies' moved an energy of adsorption by up to 0.02 eV (2.5%), a wider cell (where the site was the same) by 0.009 eV (1.1%), and more held layers by 0.01 eV (1.2%), where the percentages are of those energies' mean size.", "method": "Plane-wave PAW DFT. rev-vdW-DF2 made the structures and vibrations, from starts that learned potentials proposed, and r²SCAN+rVV10, optB88-vdW and RPBE are single points on those structures. optB88-vdW is close kin to rev-vdW-DF2, so their agreement shows little, and RPBE has no dispersion, so it binds large fragments too weakly. A star marks what is adsorbed. Each fragment is alone in its cell on a clean face, where a film that grows is crowded and rough. Energies are electronic, with no zero-point energy unless they say so. The slab is Ni48Si96, with its lowest 72 atoms held, in a cell of 1.54 nm² by 27.5 Å, with a dipole correction. Its k-mesh is 2×2 shifted for structures and 2×2 shifted for energies, which are extrapolated from a Gaussian smearing of 0.2 eV. Each energy had a search for lower electronic states. rev-vdW-DF2's also tested for a magnet, and the other methods have spin only where it found one. Free molecules and solids were relaxed in rev-vdW-DF2 too, in cells and meshes of their own, and each method has one cutoff for them and the slab. Atoms count as bonded within 1.22 times the sum of their covalent radii plus 0.1 Å, and hollows of different stacking aren't told apart. Wavenumbers are with the slab held still, so by the reduced mass the stretch of a bond to one of its atoms is too low, by up to about half where that atom is much the lighter.", "search": "The learned potential PET-MAD relaxed 112 starts, which were made by docking it at random sites. It then tried 96 changes to the lowest. Another learned potential relaxed 144 more starts. DFT relaxed 4 of the proposed structures.", "known_errors": ["Against 9 binding energies of H, O and small molecules on Ru, Rh and Ir, derived from measurements, the mean absolute error was 0.33 eV (29% of the mean size) in rev-vdW-DF2, 0.49 (43%) in r²SCAN+rVV10, 0.33 (29%) in optB88-vdW and 0.29 (25%) in RPBE. In rev-vdW-DF2, all of them were too strong. RPBE's error is mostly that of NH₃ and two alkanes, which it binds too weakly or not at all. In rev-vdW-DF2, 7 differences between them of over 0.2 eV (0.61 on average) were 25% off, and 100% had the right sign. So rev-vdW-DF2 missed our pass mark (0.2 eV and 25%, with differences under 50% off and 85% right in sign). Trends between faces are barely tested. No measured case had a halogen, a precursor or a large ligand, or was on Mo or a compound.", "A random 75 early fragments were searched again, about three times as hard and from another seed. In rev-vdW-DF2 that found a state over 0.1 eV lower (3% of a mean formation energy) in 6 of them, by at most 0.8 eV. The larger ones among them had had about 50 to 65 starts on PET-MAD, where later ones have 112."], "first_starts_that_became_something_else_on_PET-MAD": {"SiIOC(CH3)(CHC(CH3)(O))* + I*": 24, "cyclo[C(CH3)CHC(CH3)OSiIO]* + I*": 6, "CH3CCHC(CH3)O* + SiI2O*": 3, "cyclo[C(CH3)(O)CHC(CH3)OSiI2]*": 3, "others": 8}, "formation_energy_eV": {"reaction": "5 CH4(g) + 2 H2O(g) + SiH4(g) + 2 HI(g) → SiI2OC(CH3)(CHC(CH3)(O))* + 11.5 H2(g)", "rev-vdW-DF2": 1.21, "r²SCAN+rVV10": 1.57, "optB88-vdW": 0.86, "RPBE": 4.3, "range": "3.44 eV, 173% of their mean size (0.71 eV without RPBE)", "signs": "agree"}, "in_rev-vdW-DF2": {"bonded": "O to 1 Si; C to 1 Si; Si to 1 Si", "bonds_to_the_slab_Å": {"O6–Si(s)": [1.69], "C9–Si(s)": [2.0], "Si15–Si(s)": [2.36]}, "own_bonds_Å": {"C1–C5": 1.49, "C5–O6": 1.38, "C5–C7": 1.35, "C7–C9": 1.5, "C9–C10": 1.53, "C9–O14": 1.46, "O14–Si15": 1.65, "Si15–I16": 2.52, "Si15–I17": 2.48}, "bader_charge_e": -1.46, "bader_charges_e": {"C1": 0.03, "C5": 0.5, "O6": -1.36, "C7": -0.05, "C9": -0.07, "C10": 0.03, "O14": -1.34, "Si15": 1.56, "I16": -0.45, "I17": -0.46}, "work_function_eV": {"clean": 4.74, "with_it": 4.73}, "largest_move_of_a_slab_atom_Å": 0.14, "poses_and_their_eV_above_it_on_the_structures_mesh": [["O to 1 Si; C to 1 Si; Si to 1 Si", 0.0], ["O to 1 Si; C to 1 Si; Si to 1 Si", 0.06], ["O to 1 Si; C to 1 Si; Si to 1 Si", 0.1]], "structure_Å": "C1 0.00 0.00 3.19; H2 0.18 -0.86 3.86; H3 -0.03 0.92 3.78; H4 0.85 0.05 2.49; C5 -1.27 -0.22 2.43; O6 -1.26 -1.38 1.70; C7 -2.31 0.64 2.50; H8 -2.13 1.50 3.15; C9 -3.74 0.58 2.03; C10 -4.51 -0.54 2.75; H11 -5.57 -0.54 2.45; H12 -4.45 -0.38 3.84; H13 -4.06 -1.51 2.50; O14 -4.40 1.82 2.41; Si15 -4.19 3.44 2.22; I16 -2.08 4.34 3.27; I17 -6.09 4.38 3.51; Si(s) -0.88 -1.53 0.06; Si(s) -4.05 0.40 0.06; Si(s) -4.16 4.18 -0.02"}, "run_times": ["a search for a fragment's poses with the learned potential PET-MAD (161 atoms): 1,582 s on 16 vCPUs (AMD EPYC).", "relaxations with a learned potential, and not DFT (161 atoms): 24 s on one shared H100.", "rev-vdW-DF2 relaxation of a slab, 5 runs (144 to 161 atoms): 56 to 459 s each on 16 vCPUs (AMD EPYC, Intel Xeon).", "rev-vdW-DF2 single point on a slab, with a search for lower electronic states, 3 runs (144 to 161 atoms): 54 to 660 s each on 16 vCPUs (AMD EPYC, Intel Xeon).", "r²SCAN+rVV10 single point on a slab, with a search for lower electronic states, 2 runs (144 to 161 atoms): 229 to 441 s each on 16 vCPUs (AMD EPYC, Intel Xeon).", "optB88-vdW single point on a slab, with a search for lower electronic states, 2 runs (144 to 161 atoms): 44 to 57 s each on 16 vCPUs (AMD EPYC).", "RPBE single point on a slab, with a search for lower electronic states, 2 runs (144 to 161 atoms): 52 to 154 s each on 16 vCPUs (AMD EPYC, Intel Xeon).", "rev-vdW-DF2 force constants of an adsorbate by finite differences in the DFT code, 3 runs (161 atoms): 1,360 to 4,119 s each on 16 vCPUs (AMD EPYC, Intel Xeon)."]}